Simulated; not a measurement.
{"formula": "Ca5Sn3S11", "space_group": "P-1", "property": "band gap", "method": {"name": "HSE06, without phonons or spin–orbit coupling, but for the values that name the coupling", "program": "dft", "known_error": "In our tests on 150 semiconductors to which it gave 1 to 4 eV, HSE06 missed the measured gap by 0.3 eV on average, and was up to about 1 eV too narrow in ionic ones."}, "notes": ["The change that spin–orbit coupling makes to the gap is from HSE06 made self-consistent with it."], "caution": "The crystal's structure or ground state is in some doubt; see the notes after the results.", "structure": {"cell": {"a": 8.588, "b": 8.55, "c": 13.541, "alpha": 83.1, "beta": 86.9, "gamma": 76.83}, "sites": [["Ca", "2i", 0.0702, 0.4911, 0.2402], ["Ca", "2i", 0.1363, 0.947, 0.7782], ["Ca", "2i", 0.3034, 0.2446, 0.9801], ["Ca", "2i", 0.3637, 0.184, 0.5361], ["Ca", "2i", 0.4349, 0.552, 0.7325], ["Sn", "2i", 0.15, 0.7086, 0.4665], ["Sn", "2i", 0.2287, 0.7068, 0.018], ["Sn", "2i", 0.3877, 0.998, 0.2577], ["S", "2i", 0.0168, 0.2133, 0.8925], ["S", "2i", 0.0745, 0.2336, 0.6367], ["S", "2i", 0.1274, 0.6866, 0.6413], ["S", "2i", 0.1779, 0.5888, 0.8729], ["S", "2i", 0.1647, 0.1446, 0.1695], ["S", "2i", 0.3032, 0.4677, 0.4044], ["S", "2i", 0.3551, 0.4667, 0.1171], ["S", "2i", 0.2932, 0.9274, 0.431], ["S", "2i", 0.3724, 0.9022, 0.9484], ["S", "2i", 0.4139, 0.2367, 0.7711], ["S", "2i", 0.4388, 0.8715, 0.6643]], "relaxed_in": "r²SCAN+rVV10", "starting_structure": "a calculated one from the Alexandria database"}, "values": {"band_gap_eV": 3.05, "gap_type": "direct", "valence_top_at": "Γ", "conduction_bottom_at": "Γ", "least_direct_gap_eV": 3.05, "band_gap_with_spin_orbit_eV": 3.05, "least_direct_gap_with_spin_orbit_eV": 3.05}, "ground_state": {"method": "r²SCAN+rVV10", "program": "dft", "energy_above_hull_meV_per_atom": 89, "band_gap_eV": 2.42, "band_gap_with_spin_orbit_eV": 2.42, "magnetic_order": "none"}, "notes_on_the_results": {"notes": ["The remaining notes are on the crystal's structure and ground state.", "The crystal's relaxation moved far from the starting structure."]}, "run_times": {"this_property": ["HSE06 single point with band energies (38 atoms, 6 k-points, bands at 6 k-points): 54 s on 32 vCPUs (Intel Xeon).", "HSE06 single point (38 atoms, 4 k-points): 29 s on 32 vCPUs (Intel Xeon).", "HSE06+SOC single point (38 atoms, 4 k-points): 59 s on 32 vCPUs (AMD EPYC).", "Together these used 76 vCPU-minutes."]}}